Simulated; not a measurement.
{"formula": "AgPdF6", "space_group": "P-1", "property": "magnetic ordering temperature, exchange couplings and magnons", "method": {"name": "r²SCAN fit to collinear orders' energies, with a classical Monte Carlo", "program": "The DFT code and UppASD 6.0.2", "known_error": "On insulators in our tests, it came within a quarter of the measured ordering temperature for 8 of 17, and was mostly too high."}, "notes": ["The couplings are from the energies of collinear orders, with the relaxed crystal held. 19 runs were made, in cells of up to 32 atoms. The k-meshes have 48 to 96 points.", "The Curie–Weiss temperature is much rougher than an ordering temperature, and can have the wrong sign where couplings compete.", "With the same couplings, quantum spins S would have mean-field and Curie–Weiss temperatures (S + 1)/S times as large as these classical ones.", "An element's sites are numbered as they come in the structure.", "The remaining notes are on the crystal's structure and ground state.", "r²SCAN can choose the wrong magnetic order, or give one to a crystal that really has none."], "caution": "Some of these results are doubtful; see the notes after them.", "structure": {"cell": {"a": 4.974, "b": 5.038, "c": 10.03, "alpha": 77.06, "beta": 77.58, "gamma": 61.01}, "sites": [["Ag", "1a", 0, 0, 0], ["Ag", "1h", 0.5, 0.5, 0.5], ["Pd", "2i", 0.2019, 0.2854, 0.2497], ["F", "2i", 0.0767, 0.6718, 0.8687], ["F", "2i", 0.1378, 0.4373, 0.6328], ["F", "2i", 0.1578, 0.9506, 0.3626], ["F", "2i", 0.2608, 0.6264, 0.136], ["F", "2i", 0.4655, 0.979, 0.8659], ["F", "2i", 0.4896, 0.2316, 0.3672]], "relaxed_in": "r²SCAN", "starting_structure": "a measured one from the Crystallography Open Database"}, "values": {"curie_temperature_K": null}, "ground_state": {"method": "r²SCAN", "program": "dft", "energy_above_hull_meV_per_atom": 0, "magnetic_order": "ferromagnetic"}, "notes_on_the_results": {"notes": ["This fit gave KCuF₃ five times its measured temperature, so with spins on Ag none of the figures below is given as a value.", "They are fitted to E = −Σ J e·e over pairs of unit vectors, so a positive J favours parallel spins. There are 10 couplings, out to 7.4 Å, which take in those of longer bonds. The fit misses the energies by 0.00 meV per spin, where those energies span 5.1 meV per spin. The spins are Ag1 1.0 and Ag2 1.0 μB, by the orders' net moments.", "The chief couplings in meV, each with the first atom's number of such neighbours: Ag1–Ag1 +0.04 (2 at 4.97 Å), +0.80 (2 at 5.04 Å), +0.03 (2 at 5.08 Å); Ag2–Ag2 +0.85 (2 at 4.97 Å), −0.27 (2 at 5.04 Å), +0.05 (2 at 5.08 Å); Ag1–Ag2 +0.45 (2 at 5.60 Å), +0.14 (2 at 5.65 Å), +0.32 (2 at 5.72 Å), +1.53 (2 at 7.40 Å).", "All of one atom's couplings add up to: Ag1 +6.60, Ag2 +6.15 meV.", "In the model this order is stable against every small turn, so no spiral, canting or other order lies lower.", "In a classical Monte Carlo (UppASD) it orders at 18 K, against 25 K in mean field. The Curie–Weiss temperature is +25 K.", "Magnons, by UppASD's linear spin-wave theory without anisotropy: their band is 21 meV wide, and the stiffness D of ħω = Dq² is 54 meV Å², the geometric mean of three principal values that run from 18 to 200. That is an exchange stiffness A of 0.20 pJ/m.", "The remaining notes are on the crystal's structure and ground state.", "Without a U, the gap in r²SCAN of a compound with moments on an open d shell can be several times too narrow."]}, "run_times": {"this_property": ["r²SCAN single point, 19 runs (spin-polarised): from 18 s (32 atoms, 48 k-points) to 89 s (32 atoms, 54 k-points) on 16 vCPUs, summing to 11 min.", "UppASD, classical Heisenberg Monte Carlo temperature scan with the model's ground state and spin waves (2 spins and 14 couplings per cell, supercells of some thousands of spins): 21 s on 16 vCPUs (AMD EPYC).", "Together these used 3.1 vCPU-hours."]}}